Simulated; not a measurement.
{"formula": "CsSnCl3", "space_group": "Pm-3m", "property": "relaxed structure and ground state", "method": {"name": "vdW-DF2", "program": "VASP 6.6.1", "in_general": "The crystal is relaxed with density functional theory in VASP, a plane-wave PAW code, using vdW-DF2, a nonlocal van der Waals functional, with spin. DFT starts from a learned potential's guess (PET-MAD or PET-OMat) where that lies near the starting structure, and from the starting structure too where the guess goes far. A few collinear magnetic orders are tried wherever a moment survives, and the relaxation keeps the starting symmetry unless such an order lowers it. All this is at 0 K, for perfectly ordered crystals, without zero-point energy, spin–orbit coupling or a Hubbard U. VASP gives the energies, forces and stresses, and our own optimiser moves the atoms and the cell, with the stress corrected for the finite cutoff."}, "values": {"volume_Å3_per_atom": 37.13, "density_g_per_cm3": 3.2, "formation_energy_eV_per_atom": -1.729, "band_gap_eV": 1.39, "least_direct_gap_eV": 1.39, "magnetic_order": "none"}, "structure": {"cell": {"a": 5.704}, "sites": [["Cs", "1a", 0, 0, 0], ["Sn", "1b", 0.5, 0.5, 0.5], ["Cl", "3c", 0, 0.5, 0.5]], "relaxed_in": "vdW-DF2", "starting_structure": "a calculated one from the Materials Project", "before_relaxation": {"space_group": "Pm-3m", "cell": {"a": 5.565}, "sites": [["Cs", "1a", 0, 0, 0], ["Sn", "1b", 0.5, 0.5, 0.5], ["Cl", "3c", 0, 0.5, 0.5]]}}, "notes_on_the_results": {"notes": ["Relaxed CsSnCl₃: space group Pm-3m, 5 atoms in the primitive cell, 37.13 Å³ per atom, 3.20 g/cm³", "Neighbours: Cs has 12 Cl at 4.03 Å [CsCl₁₂ cuboctahedron]. Sn has 6 Cl at 2.85 Å [SnCl₆ octahedron]. Cl has 2 Sn at 2.85 Å (180° apart) and 4 Cs at 4.03 Å.", "Formation energy: −1.729 eV per atom, from bcc Cs (space group Im-3m), grey Sn (space group Fd-3m) and Cl₂ molecules.", "Magnetism: no moments survive from a start with parallel spins.", "Band gap (vdW-DF2): 1.39 eV, direct, at R."]}, "run_times": {"this_calculation": ["VASP, vdW-DF2 single point (5 atoms, 32 k-points, spin-polarised, light settings): 36 s on 16 vCPUs (AMD EPYC).", "The learned potential PET-OMat, finite-difference Hessian to precondition DFT's relaxation, 2 runs (5 atoms): 14 to 17 s each on 4 vCPUs (AMD EPYC).", "VASP, vdW-DF2 relaxation, 2 runs (5 atoms, 3 steps): 52 s (32 k-points) and 66 s (108 k-points) on 16 vCPUs (AMD EPYC).", "VASP, vdW-DF2 single point with band energies (5 atoms, 54 k-points, bands at 31 k-points): 2.1 min on 16 vCPUs (AMD EPYC).", "Together these used 77 vCPU-minutes."]}}